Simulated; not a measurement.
{"series": "Capture at the levels of B_C–F_C in 4H-SiC", "what_changes": "the charge", "about": "These values are gathered from the members' own records, and the series may have further members that aren't given here. A pair of members is compared in the methods that have both. The methods disagree on it if two put it in opposite orders, each by more than any stated margin, and it's otherwise too close to tell if one is within that margin. Signs are counted likewise. A percentage is null where the mean size is within the margin. Agreement between methods doesn't show that they're right.", "quantities": [{"quantity": "the level above the valence band, in eV", "methods_and_checks": ["DFT, in supercells of 120 to 224 sites, with the screened hybrid HSE06, r²SCAN with 1/ε∞ of exact exchange (DD-r²SCAN), the middle-range hybrid HISS and plain r²SCAN. Each has its own band edges and its own curves, along the line between the two charges' minima. A small v is a vacancy. HSE06's levels passed their lab check, missing 55 measured ones, mostly in Si, Ge and GaN, by 0.13 eV on average (10% of the gap), while HISS's and r²SCAN's failed it. HSE06's differences within a host missed by 0.14 eV, nearly their own mean size, its only three in oxides were about 0.4 eV too shallow, and no gate oxide or silicon nitride was checked."], "members": [{"member": "(+2/+1)", "note": "It lies on the quasi-cubic site of C and the quasi-cubic site of C. +1 is never the stable charge. Its own record has further notes.", "HSE06": 1.59, "DD-r²SCAN": 1.68, "HISS": 1.96, "r²SCAN": 1.13}, {"member": "(+1/0)", "note": "It lies on the quasi-cubic site of C and the quasi-cubic site of C. +1 is never the stable charge. Its own record has further notes.", "HSE06": 1.31, "DD-r²SCAN": 1.49, "HISS": 1.65, "r²SCAN": 0.99}], "agreement": {"margin": 0.03, "all methods": {"on_each_member's_sign": {"disagree": 0}, "on_each_pair's_order": {"disagree": 0}}, "DD-r²SCAN against HSE06": {"on_each_member's_sign": {"disagree": 0}, "on_each_pair's_order": {"disagree": 0}, "mean_difference": 0.135, "mean_absolute_difference_as_percent_of_the_mean_size": 9.3, "mean_absolute_difference_in_changes_between_members_as_percent_of_their_mean_size": 32.1}, "HISS against HSE06": {"on_each_member's_sign": {"disagree": 0}, "on_each_pair's_order": {"disagree": 0}, "mean_difference": 0.355, "mean_absolute_difference_as_percent_of_the_mean_size": 24.5, "mean_absolute_difference_in_changes_between_members_as_percent_of_their_mean_size": 10.7}, "r²SCAN against HSE06": {"on_each_member's_sign": {"disagree": 0}, "on_each_pair's_order": {"disagree": 0}, "mean_difference": -0.39, "mean_absolute_difference_as_percent_of_the_mean_size": 26.9, "mean_absolute_difference_in_changes_between_members_as_percent_of_their_mean_size": 50.0}}}, {"quantity": "the mean of the two charges' relaxation energies, in eV", "methods_and_checks": ["DFT, in supercells of 120 to 224 sites, with the screened hybrid HSE06, r²SCAN with 1/ε∞ of exact exchange (DD-r²SCAN), the middle-range hybrid HISS and plain r²SCAN. Each has its own band edges and its own curves, along the line between the two charges' minima. A small v is a vacancy. These missed their lab check: 20 in HSE06, mostly in GaN, were too large by 0.17 eV on average (53% of their mean), as an offset and not a factor, though changes within a host were good to 28%."], "members": [{"member": "(+2/+1)", "note": "It lies on the quasi-cubic site of C and the quasi-cubic site of C. +1 is never the stable charge. Its own record has further notes.", "HSE06": 0.62, "DD-r²SCAN": 0.72, "HISS": 0.75, "r²SCAN": 0.61}, {"member": "(+1/0)", "note": "It lies on the quasi-cubic site of C and the quasi-cubic site of C. +1 is never the stable charge. Its own record has further notes.", "HSE06": 0.9, "DD-r²SCAN": 0.91, "HISS": 1.03, "r²SCAN": 0.81}], "agreement": {"margin": 0.03, "all methods": {"on_each_member's_sign": {"disagree": 0}, "on_each_pair's_order": {"disagree": 0}}, "DD-r²SCAN against HSE06": {"on_each_member's_sign": {"disagree": 0}, "on_each_pair's_order": {"disagree": 0}, "mean_difference": 0.055, "mean_absolute_difference_as_percent_of_the_mean_size": 7.2, "mean_absolute_difference_in_changes_between_members_as_percent_of_their_mean_size": 32.1}, "HISS against HSE06": {"on_each_member's_sign": {"disagree": 0}, "on_each_pair's_order": {"disagree": 0}, "mean_difference": 0.13, "mean_absolute_difference_as_percent_of_the_mean_size": 17.1, "mean_absolute_difference_in_changes_between_members_as_percent_of_their_mean_size": 0.0}, "r²SCAN against HSE06": {"on_each_member's_sign": {"disagree": 0}, "on_each_pair's_order": {"disagree": 0}, "mean_difference": -0.05, "mean_absolute_difference_as_percent_of_the_mean_size": 6.6, "mean_absolute_difference_in_changes_between_members_as_percent_of_their_mean_size": 28.6}}}, {"quantity": "the classical barrier to capturing a hole, in eV, where the level is in the gap and the curves give one under 2.5", "methods_and_checks": ["DFT, in supercells of 120 to 224 sites, with the screened hybrid HSE06, r²SCAN with 1/ε∞ of exact exchange (DD-r²SCAN), the middle-range hybrid HISS and plain r²SCAN. Each has its own band edges and its own curves, along the line between the two charges' minima. A small v is a vacancy. These missed their lab check: half of 16 in HSE06 were 0.12 to 2.3 eV where the measured activation energy is under 0.09, so a high one doesn't show that the real capture is slow."], "members": [{"member": "(+2/+1)", "note": "It lies on the quasi-cubic site of C and the quasi-cubic site of C. +1 is never the stable charge. Its own record has further notes.", "r²SCAN": 0.08}, {"member": "(+1/0)", "note": "It lies on the quasi-cubic site of C and the quasi-cubic site of C. +1 is never the stable charge. Its own record has further notes. HSE06's, DD-r²SCAN's, HISS's and r²SCAN's rest on an extended curve.", "HSE06": 0.03, "DD-r²SCAN": 0.07, "HISS": 0.07, "r²SCAN": 0.0}]}]}